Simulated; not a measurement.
{"formula": "KGa(PO4)F", "space_group": "Pna2_1", "property": "band gap", "method": {"name": "HSE06, without phonons or spin–orbit coupling, but for the values that name the coupling", "program": "dft"}, "structure": {"cell": {"a": 12.714, "b": 6.302, "c": 10.464}, "sites": [["K", "4a", 0.1044, 0.1927, 0], ["K", "4a", 0.1209, 0.7744, 0.2562], ["Ga", "4a", 0.1121, 0.495, 0.5546], ["Ga", "4a", 0.2468, 0.7518, 0.8051], ["P", "4a", -0.0002, 0.328, 0.3043], ["P", "4a", 0.1841, 0.0003, 0.5529], ["O", "4a", 0.0112, 0.5312, 0.6845], ["O", "4a", 0.0134, 0.4826, 0.4173], ["O", "4a", 0.0968, 0.8141, 0.8236], ["O", "4a", 0.0987, 0.1904, 0.2874], ["O", "4a", 0.1139, 0.8071, 0.5241], ["O", "4a", 0.1144, 0.1927, 0.5813], ["O", "4a", 0.2417, 0.4514, 0.1662], ["O", "4a", 0.2428, 0.5406, 0.9369], ["F", "4a", 0.2263, 0.48, 0.4258], ["F", "4a", 0.229, 0.5277, 0.6756]], "relaxed_in": "r²SCAN", "starting_structure": "a calculated one from the Materials Project"}, "values": {"band_gap_eV": 6.46, "gap_type": "direct", "valence_top_at": "Γ", "conduction_bottom_at": "Γ", "least_direct_gap_eV": 6.46, "band_gap_with_spin_orbit_eV": 6.46}, "ground_state": {"method": "r²SCAN", "program": "dft", "energy_above_hull_meV_per_atom": 0, "band_gap_eV": 5.26, "magnetic_order": "none"}, "notes_on_the_results": {"notes": ["Spin–orbit coupling doesn't change the gap in r²SCAN on this structure, and so is taken not to change HSE06's."], "on_the_method": {"known_error": "In our tests on 19 crystals other than halides to which it gave over 6 eV, HSE06 missed the measured gap, mostly an edge of absorption, by 0.65 eV on average, and was usually too narrow."}}, "run_times": {"this_property": ["HSE06 single point with band energies (64 atoms, 12 k-points, bands at 6 k-points): 61 s on 32 vCPUs (AMD EPYC).", "r²SCAN+SOC single point with band energies (64 atoms, 12 k-points, with a search for the band edges over many further k-points): 7.7 min on 16 vCPUs (AMD EPYC).", "Together these used 2.6 vCPU-hours.", "Of these, the runs added for a study of the band edges with spin–orbit coupling (methods run: r²SCAN+SOC) used 2.1 vCPU-hours.", "A calculation may also rest on runs that weren't added for it."]}}